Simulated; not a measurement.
{"formula": "Hf2AuB2", "space_group": "Cmmm", "property": "orbital make-up of the electronic states", "method": {"name": "r²SCAN, with Löwdin's projections of the states", "program": "our DFT code", "known_error": "In our tests on 61 crystals, our DFT code and VASP agreed within 0.05 eV on a centre and 1 point on a share nine times in ten, but another choice of orbitals often changes a share by 10 to 60% of itself, and typically moves a centre by 0.1 eV, or by 0.3 for an early metal's d and 0.7 for a metal's p."}, "notes": ["Our DFT code projects the states on free atoms' orbitals, made orthogonal by Löwdin's method, and our own script averages over energy, so counts and shares are approximate.", "A shell's centre is the mean energy of the middle 80% of its filled states, over all its element's atoms, and its marks are the means around their 10% and 90% points. Its count includes its share of the bonds, so a formally empty shell has one too.", "Energies are from the Fermi level, and states are counted down to −12 eV, or −17 for Hf 5d and B 2p. A shell may have gaps between its marks, so its centre is a mean and needn't be a level. Weight in a distant band can pull a mark far out, and the centre too.", "Densities of states are of both spins, and are converged to about 5%, except beside narrow peaks and in dips. Those at the Fermi level are averaged over about 0.1 eV, so beside a steep edge they take in its tail.", "The rest of the states lies in shells that aren't named, such as most elements' outer s, or in no orbital, as between the atoms. Most metals' empty p shells aren't projected on, so their neighbours' counts and shares take in part of that weight.", "These states are calculated without spin–orbit coupling, which would split Au 5d and Hf 5d."], "structure": {"cell": {"a": 3.134, "b": 12.844, "c": 3.412}, "sites": [["Hf", "4i", 0, 0.1442, 0], ["Au", "2c", 0.5, 0, 0.5], ["B", "4j", 0, 0.2797, 0.5]], "relaxed_in": "r²SCAN", "starting_structure": "a calculated one from the Open Quantum Materials Database"}, "values": {"filled_shells": {"Hf 5d": {"electrons_per_atom": 3.0, "centre_eV": -2.97, "lower_mark_eV": -7.5, "upper_mark_eV": -0.5}, "Au 5d": {"electrons_per_atom": 9.5, "centre_eV": -5.21, "lower_mark_eV": -6.2, "upper_mark_eV": -3.5}, "B 2p": {"electrons_per_atom": 2.6, "centre_eV": -4.22, "lower_mark_eV": -8.5, "upper_mark_eV": -1.3}}, "states_at_the_fermi_level_per_eV_per_atom": 0.37, "mean_states_per_eV_per_atom_in_ranges_from_the_fermi_level": {"−1.5 to 0 eV": 0.47, "−0.3 to 0 eV": 0.39, "0 to 0.3 eV": 0.37, "0 to 1.5 eV": 0.28}, "shares_at_the_fermi_level_percent": {"Hf 5d": 67, "B 2p": 13, "Au 5d": 8, "the rest": 12}, "states_at_the_fermi_level_per_eV_per_atom_of_its_element": {"Hf 5d": 0.61, "Au 5d": 0.14, "B 2p": 0.12}}, "ground_state": {"method": "r²SCAN", "program": "our DFT code", "energy_above_hull_meV_per_atom": 79, "magnetic_order": "none"}, "notes_on_the_results": {"notes": ["Within 1.5 eV of the Fermi level the density of states, per eV and atom and averaged over about 0.1 eV, is highest (0.63) at −0.95 eV. It stays above half of that from −1.73 to +0.53 eV, which reaches beyond those 1.5 eV. Within 1.5 eV of the Fermi level it is lowest (0.19) at +0.75 eV."]}, "run_times": {"this_property": ["Our DFT code, r²SCAN single point with density of states (5 atoms, 1,440 k-points, 9,196-point k-mesh for the density of states): 16 s on 16 vCPUs (AMD EPYC)."]}}